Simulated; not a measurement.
{"series": "2 H at the N vacancy of amorphous Si₃N₄ in a stack of Si₃N₄ on the polar faces of Al₀.₂₅Ga₀.₇₅N, by its depth at interface 1, the metal face, (0001), of Al₀.₂₅Ga₀.₇₅N under Si₃N₄", "what_changes": "its depth, and with it the local bonds and strain, which differ from site to site", "about": "These values are gathered from the members' own records, and the series may have further members that aren't given here. A pair of members is compared in the methods that have both. The methods disagree on it if two put it in opposite orders, each by more than any stated margin, and it's otherwise too close to tell if one is within that margin. Signs are counted likewise. A percentage is null where the mean size is within the margin. Agreement between methods doesn't show that they're right.", "quantities": [{"quantity": "the binding energy against the free atoms or radicals, in eV, with the Fermi level at mid-gap in Al₀.₂₅Ga₀.₇₅N", "methods_and_checks": ["Plane-wave PAW DFT, with waves that fade out about a cutoff of 510 eV and end at 561, the one k-point (¼, ¼, ¼) and 0.01 eV of Gaussian smearing. The meta-GGA r²SCAN and the screened hybrid HSE06 each relaxed all the atoms, at a fixed lattice. The learned potential PET-MAD proposed the forms. Each defect is in its lowest held charge, and a group such as OH is whole unless a note says otherwise. A layer's band edges are calculated apart, in the same functional on a k-mesh, and lined up by the potential at its inner atoms. They are the bulk material's, and lack a thin layer's confinement, though a monolayer's are those of the lone sheet. A crystal's have r²SCAN's shift from spin–orbit coupling, which nothing else has, and a glass's lie in the tails of its bands. Against 10 measured activation energies of H₂'s reaction with dangling bonds and of the H's loss, with zero-point terms, HSE06 was 0.35 eV off on average (16% of their size). That missed our marks, but beat predicting no change between like cases. The others' mean misses were: HISS 0.36 eV (17%), r²SCAN 0.39 eV (18%). At the Si and Ge of a channel, its barriers counted from H₂ in the gas were on average 0.33 eV too low (21%), and its energies to free an H atom 0.48 eV too high (18%). Some of the measured barriers count from H₂ dissolved in the oxide, which could move that first error by 0.1 eV (6%) either way. Those are all in Si, SiGe, SiC or SiO₂, and no other material's, passivant's or step's energy was checked. r²SCAN's anharmonic X–H stretches were on average 2.6% from 12 measured ones, some of them on free surfaces. That failed our check, as it did no better between like cases than predicting no change. Against 10 measured levels of dangling bonds at Si and SiC under SiO₂, HSE06 was 0.58 eV off on average (28% of the gap). That failed our check, as it did no better between like cases than predicting no change. On Si its +1/0 levels were on average 0.31 eV too low (28%), and its 0/−1 levels 0.13 eV too high (12%). On SiC those of a C adatom over a second-layer C, which may not be the measured centre, were 2.01 eV too high (62%). On the hollow site, which was tried afterwards, its +1/0 level was 0.43 eV too low (13%), and its 0/−1 level 0.92 eV too high (28%). Against 46 measured levels of main-group defects in bulk crystals, placed in the middle of such stacks' channels, HSE06 gave a value for 43, and was 0.13 eV off on average (7% of the gap). That missed our marks, but beat predicting no change between like cases. Against 24 measured levels of transition metals placed likewise, HSE06 was 0.18 eV off on average (13% of the gap). That passed our check. Against 9 measured levels in insulators, which are less surely assigned, HSE06 gave a value for 7, and was 0.54 eV off on average (8% of the insulator's calculated gap), mostly too low. That missed our marks, but beat predicting no change between like cases. Against 36 measured valence offsets at insulators, HSE06 was 0.73 eV off on average (36% of their size), mostly too low. That missed our marks, but beat predicting no change between like cases. HSE06's isotropic hyperfine couplings were a median of 22% from 9 measured ones. That missed our marks, but beat predicting no change between like cases. For Si₃N₄ on the polar faces of Al₀.₂₅Ga₀.₇₅N, the HSE06 barrier for holes from Al₀.₂₅Ga₀.₇₅N into amorphous Si₃N₄, at its (0001) face, is 0.83 eV (19% of the latter layer's calculated gap) under one laboratory's measurement. For Si₃N₄ on the polar faces of Al₀.₂₅Ga₀.₇₅N, the HSE06 barrier for electrons from Al₀.₂₅Ga₀.₇₅N into amorphous Si₃N₄, at its (0001) face, is 0.70 eV (94%) over one laboratory's measurement. At the nitride's K centre (a dangling bond on Si with three N behind it), HSE06 had the neutral's spin on that Si, as measured, at 6 of 6 sites, and the measured negative U at 2 of 6 sites (with no value at 1). The mean of its two levels was 1.22 eV too low (27% of the gap). This is no independent check. "], "members": [{"member": "at a depth of 1.2 Å (N253, which was bonded to two Si and one Ga)", "note": "At mid-gap HSE06 has the charge +1 when bare, and +1 with the passivant. With the passivant: In HSE06's charge +3 one of the stack's own H atoms has left its bond (N151–H152), which makes another defect. Its energy and levels include that reaction.", "HSE06": 5.38, "HISS": 5.68, "r²SCAN": 5.49}, {"member": "at a depth of 1.5 Å (N240, which was bonded to two Si and one Ga)", "note": "At mid-gap HSE06 has the charge +1 when bare, and +1 with the passivant. Bare: In HSE06's charge +1, 0 and −1 one of the stack's own H atoms has left its bond (N155–H156), which makes another defect. Its energy and levels include that reaction. With the passivant: In HSE06's charge +3 and 0 the defect's rebonding has left Si194 short of a bond, about 3 Å away and 4.0 Å into the amorphous Si₃N₄ from interface 1, the metal face, (0001), of Al₀.₂₅Ga₀.₇₅N under Si₃N₄. In charge 0 an unpaired electron is centred there. A carrier on such an atom counts as staying at the defect, but the place given and the model of the images don't follow it there. With the passivant: In HSE06's charge +3 one of the stack's own H atoms has left its bond (Ga137–H160), which makes another defect. Its energy and levels include that reaction.", "HSE06": 5.24, "r²SCAN": 5.42}, {"member": "at a depth of 3.4 Å (N262, which was bonded to three Si)", "note": "At mid-gap HSE06 has the charge +1 when bare, and +1 with the passivant. Bare: In HSE06 these atoms have left their sites in the clean stack, by up to 1.5 Å: in charge 0 and −1, Si225. The energies and levels of such a charge include that rearrangement. Bare: In charge −1 the atoms ended in different forms in HSE06 and r²SCAN, so part of their difference is one of structure. With the passivant: In HSE06 these atoms have left their sites in the clean stack, by up to 1.5 Å: in charge +1, Si225. The energies and levels of such a charge include that rearrangement. With the passivant: In charge +3 and −1 the atoms ended in different forms in HSE06 and r²SCAN, so part of their difference is one of structure.", "HSE06": 5.4, "r²SCAN": 5.41}, {"member": "at a depth of 5.0 Å (N267, which was bonded to three Si)", "note": "At mid-gap HSE06 has the charge +1 when bare, and +2 with the passivant. In HSE06's charge +3 the passivant has left the vacancy's neighbours, and bonds only to N271 and N284. That charge's energies and levels are those of the open vacancy with the passivant beside it. In HSE06's charge +2 the passivant has left the vacancy's neighbours, and bonds only to N284 and N285. That charge's energies and levels are those of the open vacancy with the passivant beside it. In HSE06's charge +1 the passivant has left the vacancy's neighbours, and bonds only to N284 and N285. That charge's energies and levels are those of the open vacancy with the passivant beside it. Bare: In HSE06 these atoms have left their sites in the clean stack, by up to 2.3 Å: in charge +3, +2, +1 and −1, Si213; in charge 0, Si205 and Si213. The energies and levels of such a charge include that rearrangement. Bare: In HSE06's charge +3 the defect's rebonding has left Si227 short of a bond, about 4 Å away and 4.2 Å into the amorphous Si₃N₄ from interface 2, the N face, (000-1), of Al₀.₂₅Ga₀.₇₅N under Si₃N₄. A carrier on such an atom counts as staying at the defect, but the place given and the model of the images don't follow it there. With the passivant: In HSE06 these atoms have left their sites in the clean stack, by up to 1.9 Å: in charge +3, Si213; in charge +2 and +1, Si205 and Si213; in charge 0 and −1, Si205, Si213, Si224 and Si234. The energies and levels of such a charge include that rearrangement. With the passivant: In HSE06's charge 0 and −1 the defect's rebonding has left Si224 short of a bond, about 4 Å away and 2.6 Å into the amorphous Si₃N₄ from interface 2, the N face, (000-1), of Al₀.₂₅Ga₀.₇₅N under Si₃N₄. In charge 0 an unpaired electron is centred there. A carrier on such an atom counts as staying at the defect, but the place given and the model of the images don't follow it there. ", "HSE06": 5.54, "HISS": 5.62, "r²SCAN": 5.43}]}, {"quantity": "the energy that passivation takes up, in eV, with atoms exchanged with their elements and the Fermi level at mid-gap in Al₀.₂₅Ga₀.₇₅N", "methods_and_checks": ["Plane-wave PAW DFT, with waves that fade out about a cutoff of 510 eV and end at 561, the one k-point (¼, ¼, ¼) and 0.01 eV of Gaussian smearing. The meta-GGA r²SCAN and the screened hybrid HSE06 each relaxed all the atoms, at a fixed lattice. The learned potential PET-MAD proposed the forms. Each defect is in its lowest held charge, and a group such as OH is whole unless a note says otherwise. A layer's band edges are calculated apart, in the same functional on a k-mesh, and lined up by the potential at its inner atoms. They are the bulk material's, and lack a thin layer's confinement, though a monolayer's are those of the lone sheet. A crystal's have r²SCAN's shift from spin–orbit coupling, which nothing else has, and a glass's lie in the tails of its bands. Against 10 measured activation energies of H₂'s reaction with dangling bonds and of the H's loss, with zero-point terms, HSE06 was 0.35 eV off on average (16% of their size). That missed our marks, but beat predicting no change between like cases. The others' mean misses were: HISS 0.36 eV (17%), r²SCAN 0.39 eV (18%). At the Si and Ge of a channel, its barriers counted from H₂ in the gas were on average 0.33 eV too low (21%), and its energies to free an H atom 0.48 eV too high (18%). Some of the measured barriers count from H₂ dissolved in the oxide, which could move that first error by 0.1 eV (6%) either way. Those are all in Si, SiGe, SiC or SiO₂, and no other material's, passivant's or step's energy was checked. r²SCAN's anharmonic X–H stretches were on average 2.6% from 12 measured ones, some of them on free surfaces. That failed our check, as it did no better between like cases than predicting no change. Against 10 measured levels of dangling bonds at Si and SiC under SiO₂, HSE06 was 0.58 eV off on average (28% of the gap). That failed our check, as it did no better between like cases than predicting no change. On Si its +1/0 levels were on average 0.31 eV too low (28%), and its 0/−1 levels 0.13 eV too high (12%). On SiC those of a C adatom over a second-layer C, which may not be the measured centre, were 2.01 eV too high (62%). On the hollow site, which was tried afterwards, its +1/0 level was 0.43 eV too low (13%), and its 0/−1 level 0.92 eV too high (28%). Against 46 measured levels of main-group defects in bulk crystals, placed in the middle of such stacks' channels, HSE06 gave a value for 43, and was 0.13 eV off on average (7% of the gap). That missed our marks, but beat predicting no change between like cases. Against 24 measured levels of transition metals placed likewise, HSE06 was 0.18 eV off on average (13% of the gap). That passed our check. Against 9 measured levels in insulators, which are less surely assigned, HSE06 gave a value for 7, and was 0.54 eV off on average (8% of the insulator's calculated gap), mostly too low. That missed our marks, but beat predicting no change between like cases. Against 36 measured valence offsets at insulators, HSE06 was 0.73 eV off on average (36% of their size), mostly too low. That missed our marks, but beat predicting no change between like cases. HSE06's isotropic hyperfine couplings were a median of 22% from 9 measured ones. That missed our marks, but beat predicting no change between like cases. For Si₃N₄ on the polar faces of Al₀.₂₅Ga₀.₇₅N, the HSE06 barrier for holes from Al₀.₂₅Ga₀.₇₅N into amorphous Si₃N₄, at its (0001) face, is 0.83 eV (19% of the latter layer's calculated gap) under one laboratory's measurement. For Si₃N₄ on the polar faces of Al₀.₂₅Ga₀.₇₅N, the HSE06 barrier for electrons from Al₀.₂₅Ga₀.₇₅N into amorphous Si₃N₄, at its (0001) face, is 0.70 eV (94%) over one laboratory's measurement. At the nitride's K centre (a dangling bond on Si with three N behind it), HSE06 had the neutral's spin on that Si, as measured, at 6 of 6 sites, and the measured negative U at 2 of 6 sites (with no value at 1). The mean of its two levels was 1.22 eV too low (27% of the gap). This is no independent check. "], "members": [{"member": "at a depth of 1.2 Å (N253, which was bonded to two Si and one Ga)", "note": "At mid-gap HSE06 has the charge +1 when bare, and +1 with the passivant. With the passivant: In HSE06's charge +3 one of the stack's own H atoms has left its bond (N151–H152), which makes another defect. Its energy and levels include that reaction.", "HSE06": -0.85, "HISS": -1.16, "r²SCAN": -0.82}, {"member": "at a depth of 1.5 Å (N240, which was bonded to two Si and one Ga)", "note": "At mid-gap HSE06 has the charge +1 when bare, and +1 with the passivant. Bare: In HSE06's charge +1, 0 and −1 one of the stack's own H atoms has left its bond (N155–H156), which makes another defect. Its energy and levels include that reaction. With the passivant: In HSE06's charge +3 and 0 the defect's rebonding has left Si194 short of a bond, about 3 Å away and 4.0 Å into the amorphous Si₃N₄ from interface 1, the metal face, (0001), of Al₀.₂₅Ga₀.₇₅N under Si₃N₄. In charge 0 an unpaired electron is centred there. A carrier on such an atom counts as staying at the defect, but the place given and the model of the images don't follow it there. With the passivant: In HSE06's charge +3 one of the stack's own H atoms has left its bond (Ga137–H160), which makes another defect. Its energy and levels include that reaction.", "HSE06": -0.71, "HISS": -0.8, "r²SCAN": -0.76}, {"member": "at a depth of 3.4 Å (N262, which was bonded to three Si)", "note": "At mid-gap HSE06 has the charge +1 when bare, and +1 with the passivant. Bare: In HSE06 these atoms have left their sites in the clean stack, by up to 1.5 Å: in charge 0 and −1, Si225. The energies and levels of such a charge include that rearrangement. Bare: In charge −1 the atoms ended in different forms in HSE06 and r²SCAN, so part of their difference is one of structure. With the passivant: In HSE06 these atoms have left their sites in the clean stack, by up to 1.5 Å: in charge +1, Si225. The energies and levels of such a charge include that rearrangement. With the passivant: In charge +3 and −1 the atoms ended in different forms in HSE06 and r²SCAN, so part of their difference is one of structure."}, {"member": "at a depth of 5.0 Å (N267, which was bonded to three Si)", "note": "At mid-gap HSE06 has the charge +1 when bare, and +2 with the passivant. In HSE06's charge +3 the passivant has left the vacancy's neighbours, and bonds only to N271 and N284. That charge's energies and levels are those of the open vacancy with the passivant beside it. In HSE06's charge +2 the passivant has left the vacancy's neighbours, and bonds only to N284 and N285. That charge's energies and levels are those of the open vacancy with the passivant beside it. In HSE06's charge +1 the passivant has left the vacancy's neighbours, and bonds only to N284 and N285. That charge's energies and levels are those of the open vacancy with the passivant beside it. Bare: In HSE06 these atoms have left their sites in the clean stack, by up to 2.3 Å: in charge +3, +2, +1 and −1, Si213; in charge 0, Si205 and Si213. The energies and levels of such a charge include that rearrangement. Bare: In HSE06's charge +3 the defect's rebonding has left Si227 short of a bond, about 4 Å away and 4.2 Å into the amorphous Si₃N₄ from interface 2, the N face, (000-1), of Al₀.₂₅Ga₀.₇₅N under Si₃N₄. A carrier on such an atom counts as staying at the defect, but the place given and the model of the images don't follow it there. With the passivant: In HSE06 these atoms have left their sites in the clean stack, by up to 1.9 Å: in charge +3, Si213; in charge +2 and +1, Si205 and Si213; in charge 0 and −1, Si205, Si213, Si224 and Si234. The energies and levels of such a charge include that rearrangement. With the passivant: In HSE06's charge 0 and −1 the defect's rebonding has left Si224 short of a bond, about 4 Å away and 2.6 Å into the amorphous Si₃N₄ from interface 2, the N face, (000-1), of Al₀.₂₅Ga₀.₇₅N under Si₃N₄. In charge 0 an unpaired electron is centred there. A carrier on such an atom counts as staying at the defect, but the place given and the model of the images don't follow it there. ", "HSE06": -1.01, "HISS": -1.1, "r²SCAN": -0.76}]}, {"quantity": "the level +3/+2 with the passivant, in eV over the valence edge of Al₀.₂₅Ga₀.₇₅N", "methods_and_checks": ["Plane-wave PAW DFT, with waves that fade out about a cutoff of 510 eV and end at 561, the one k-point (¼, ¼, ¼) and 0.01 eV of Gaussian smearing. The meta-GGA r²SCAN and the screened hybrid HSE06 each relaxed all the atoms, at a fixed lattice. The learned potential PET-MAD proposed the forms. Each defect is in its lowest held charge, and a group such as OH is whole unless a note says otherwise. A layer's band edges are calculated apart, in the same functional on a k-mesh, and lined up by the potential at its inner atoms. They are the bulk material's, and lack a thin layer's confinement, though a monolayer's are those of the lone sheet. A crystal's have r²SCAN's shift from spin–orbit coupling, which nothing else has, and a glass's lie in the tails of its bands. Against 10 measured activation energies of H₂'s reaction with dangling bonds and of the H's loss, with zero-point terms, HSE06 was 0.35 eV off on average (16% of their size). That missed our marks, but beat predicting no change between like cases. The others' mean misses were: HISS 0.36 eV (17%), r²SCAN 0.39 eV (18%). At the Si and Ge of a channel, its barriers counted from H₂ in the gas were on average 0.33 eV too low (21%), and its energies to free an H atom 0.48 eV too high (18%). Some of the measured barriers count from H₂ dissolved in the oxide, which could move that first error by 0.1 eV (6%) either way. Those are all in Si, SiGe, SiC or SiO₂, and no other material's, passivant's or step's energy was checked. r²SCAN's anharmonic X–H stretches were on average 2.6% from 12 measured ones, some of them on free surfaces. That failed our check, as it did no better between like cases than predicting no change. Against 10 measured levels of dangling bonds at Si and SiC under SiO₂, HSE06 was 0.58 eV off on average (28% of the gap). That failed our check, as it did no better between like cases than predicting no change. On Si its +1/0 levels were on average 0.31 eV too low (28%), and its 0/−1 levels 0.13 eV too high (12%). On SiC those of a C adatom over a second-layer C, which may not be the measured centre, were 2.01 eV too high (62%). On the hollow site, which was tried afterwards, its +1/0 level was 0.43 eV too low (13%), and its 0/−1 level 0.92 eV too high (28%). Against 46 measured levels of main-group defects in bulk crystals, placed in the middle of such stacks' channels, HSE06 gave a value for 43, and was 0.13 eV off on average (7% of the gap). That missed our marks, but beat predicting no change between like cases. Against 24 measured levels of transition metals placed likewise, HSE06 was 0.18 eV off on average (13% of the gap). That passed our check. Against 9 measured levels in insulators, which are less surely assigned, HSE06 gave a value for 7, and was 0.54 eV off on average (8% of the insulator's calculated gap), mostly too low. That missed our marks, but beat predicting no change between like cases. Against 36 measured valence offsets at insulators, HSE06 was 0.73 eV off on average (36% of their size), mostly too low. That missed our marks, but beat predicting no change between like cases. HSE06's isotropic hyperfine couplings were a median of 22% from 9 measured ones. That missed our marks, but beat predicting no change between like cases. For Si₃N₄ on the polar faces of Al₀.₂₅Ga₀.₇₅N, the HSE06 barrier for holes from Al₀.₂₅Ga₀.₇₅N into amorphous Si₃N₄, at its (0001) face, is 0.83 eV (19% of the latter layer's calculated gap) under one laboratory's measurement. For Si₃N₄ on the polar faces of Al₀.₂₅Ga₀.₇₅N, the HSE06 barrier for electrons from Al₀.₂₅Ga₀.₇₅N into amorphous Si₃N₄, at its (0001) face, is 0.70 eV (94%) over one laboratory's measurement. At the nitride's K centre (a dangling bond on Si with three N behind it), HSE06 had the neutral's spin on that Si, as measured, at 6 of 6 sites, and the measured negative U at 2 of 6 sites (with no value at 1). The mean of its two levels was 1.22 eV too low (27% of the gap). This is no independent check. "], "members": [{"member": "at a depth of 1.2 Å (N253, which was bonded to two Si and one Ga)", "note": "In HSE06 these two charges are never the lowest together. With the passivant: In HSE06's charge +3 one of the stack's own H atoms has left its bond (N151–H152), which makes another defect. Its energy and levels include that reaction.", "HSE06": 2.08, "HISS": 2.5, "TASK": 1.73, "r²SCAN": 1.5}, {"member": "at a depth of 1.5 Å (N240, which was bonded to two Si and one Ga)", "note": "In HSE06 these two charges are never the lowest together. Bare: In HSE06's charge +1, 0 and −1 one of the stack's own H atoms has left its bond (N155–H156), which makes another defect. Its energy and levels include that reaction. With the passivant: In HSE06's charge +3 and 0 the defect's rebonding has left Si194 short of a bond, about 3 Å away and 4.0 Å into the amorphous Si₃N₄ from interface 1, the metal face, (0001), of Al₀.₂₅Ga₀.₇₅N under Si₃N₄. In charge 0 an unpaired electron is centred there. A carrier on such an atom counts as staying at the defect, but the place given and the model of the images don't follow it there. With the passivant: In HSE06's charge +3 one of the stack's own H atoms has left its bond (Ga137–H160), which makes another defect. Its energy and levels include that reaction.", "HSE06": 2.31, "HISS": 2.91, "TASK": 1.8, "r²SCAN": 1.52}, {"member": "at a depth of 3.4 Å (N262, which was bonded to three Si)", "note": "In HSE06 these two charges are never the lowest together. Bare: In HSE06 these atoms have left their sites in the clean stack, by up to 1.5 Å: in charge 0 and −1, Si225. The energies and levels of such a charge include that rearrangement. Bare: In charge −1 the atoms ended in different forms in HSE06 and r²SCAN, so part of their difference is one of structure. With the passivant: In HSE06 these atoms have left their sites in the clean stack, by up to 1.5 Å: in charge +1, Si225. The energies and levels of such a charge include that rearrangement. With the passivant: In charge +3 and −1 the atoms ended in different forms in HSE06 and r²SCAN, so part of their difference is one of structure.", "HSE06": 2.25, "HISS": 2.83, "TASK": 1.91, "r²SCAN": 1.48}, {"member": "at a depth of 5.0 Å (N267, which was bonded to three Si)", "note": "In HSE06's charge +3 the passivant has left the vacancy's neighbours, and bonds only to N271 and N284. That charge's energies and levels are those of the open vacancy with the passivant beside it. In HSE06's charge +2 the passivant has left the vacancy's neighbours, and bonds only to N284 and N285. That charge's energies and levels are those of the open vacancy with the passivant beside it. In HSE06's charge +1 the passivant has left the vacancy's neighbours, and bonds only to N284 and N285. That charge's energies and levels are those of the open vacancy with the passivant beside it. Bare: In HSE06 these atoms have left their sites in the clean stack, by up to 2.3 Å: in charge +3, +2, +1 and −1, Si213; in charge 0, Si205 and Si213. The energies and levels of such a charge include that rearrangement. Bare: In HSE06's charge +3 the defect's rebonding has left Si227 short of a bond, about 4 Å away and 4.2 Å into the amorphous Si₃N₄ from interface 2, the N face, (000-1), of Al₀.₂₅Ga₀.₇₅N under Si₃N₄. A carrier on such an atom counts as staying at the defect, but the place given and the model of the images don't follow it there. With the passivant: In HSE06 these atoms have left their sites in the clean stack, by up to 1.9 Å: in charge +3, Si213; in charge +2 and +1, Si205 and Si213; in charge 0 and −1, Si205, Si213, Si224 and Si234. The energies and levels of such a charge include that rearrangement. With the passivant: In HSE06's charge 0 and −1 the defect's rebonding has left Si224 short of a bond, about 4 Å away and 2.6 Å into the amorphous Si₃N₄ from interface 2, the N face, (000-1), of Al₀.₂₅Ga₀.₇₅N under Si₃N₄. In charge 0 an unpaired electron is centred there. A carrier on such an atom counts as staying at the defect, but the place given and the model of the images don't follow it there. ", "HSE06": 1.42, "HISS": 1.79, "TASK": 1.13}]}, {"quantity": "the level +3/+1 with the passivant, in eV over the valence edge of Al₀.₂₅Ga₀.₇₅N", "methods_and_checks": ["Plane-wave PAW DFT, with waves that fade out about a cutoff of 510 eV and end at 561, the one k-point (¼, ¼, ¼) and 0.01 eV of Gaussian smearing. The meta-GGA r²SCAN and the screened hybrid HSE06 each relaxed all the atoms, at a fixed lattice. The learned potential PET-MAD proposed the forms. Each defect is in its lowest held charge, and a group such as OH is whole unless a note says otherwise. A layer's band edges are calculated apart, in the same functional on a k-mesh, and lined up by the potential at its inner atoms. They are the bulk material's, and lack a thin layer's confinement, though a monolayer's are those of the lone sheet. A crystal's have r²SCAN's shift from spin–orbit coupling, which nothing else has, and a glass's lie in the tails of its bands. Against 10 measured activation energies of H₂'s reaction with dangling bonds and of the H's loss, with zero-point terms, HSE06 was 0.35 eV off on average (16% of their size). That missed our marks, but beat predicting no change between like cases. The others' mean misses were: HISS 0.36 eV (17%), r²SCAN 0.39 eV (18%). At the Si and Ge of a channel, its barriers counted from H₂ in the gas were on average 0.33 eV too low (21%), and its energies to free an H atom 0.48 eV too high (18%). Some of the measured barriers count from H₂ dissolved in the oxide, which could move that first error by 0.1 eV (6%) either way. Those are all in Si, SiGe, SiC or SiO₂, and no other material's, passivant's or step's energy was checked. r²SCAN's anharmonic X–H stretches were on average 2.6% from 12 measured ones, some of them on free surfaces. That failed our check, as it did no better between like cases than predicting no change. Against 10 measured levels of dangling bonds at Si and SiC under SiO₂, HSE06 was 0.58 eV off on average (28% of the gap). That failed our check, as it did no better between like cases than predicting no change. On Si its +1/0 levels were on average 0.31 eV too low (28%), and its 0/−1 levels 0.13 eV too high (12%). On SiC those of a C adatom over a second-layer C, which may not be the measured centre, were 2.01 eV too high (62%). On the hollow site, which was tried afterwards, its +1/0 level was 0.43 eV too low (13%), and its 0/−1 level 0.92 eV too high (28%). Against 46 measured levels of main-group defects in bulk crystals, placed in the middle of such stacks' channels, HSE06 gave a value for 43, and was 0.13 eV off on average (7% of the gap). That missed our marks, but beat predicting no change between like cases. Against 24 measured levels of transition metals placed likewise, HSE06 was 0.18 eV off on average (13% of the gap). That passed our check. Against 9 measured levels in insulators, which are less surely assigned, HSE06 gave a value for 7, and was 0.54 eV off on average (8% of the insulator's calculated gap), mostly too low. That missed our marks, but beat predicting no change between like cases. Against 36 measured valence offsets at insulators, HSE06 was 0.73 eV off on average (36% of their size), mostly too low. That missed our marks, but beat predicting no change between like cases. HSE06's isotropic hyperfine couplings were a median of 22% from 9 measured ones. That missed our marks, but beat predicting no change between like cases. For Si₃N₄ on the polar faces of Al₀.₂₅Ga₀.₇₅N, the HSE06 barrier for holes from Al₀.₂₅Ga₀.₇₅N into amorphous Si₃N₄, at its (0001) face, is 0.83 eV (19% of the latter layer's calculated gap) under one laboratory's measurement. For Si₃N₄ on the polar faces of Al₀.₂₅Ga₀.₇₅N, the HSE06 barrier for electrons from Al₀.₂₅Ga₀.₇₅N into amorphous Si₃N₄, at its (0001) face, is 0.70 eV (94%) over one laboratory's measurement. At the nitride's K centre (a dangling bond on Si with three N behind it), HSE06 had the neutral's spin on that Si, as measured, at 6 of 6 sites, and the measured negative U at 2 of 6 sites (with no value at 1). The mean of its two levels was 1.22 eV too low (27% of the gap). This is no independent check. "], "members": [{"member": "at a depth of 1.2 Å (N253, which was bonded to two Si and one Ga)", "note": "With the passivant: In HSE06's charge +3 one of the stack's own H atoms has left its bond (N151–H152), which makes another defect. Its energy and levels include that reaction.", "HSE06": 1.51, "HISS": 1.86, "TASK": 0.95, "r²SCAN": 0.92}, {"member": "at a depth of 1.5 Å (N240, which was bonded to two Si and one Ga)", "note": "Bare: In HSE06's charge +1, 0 and −1 one of the stack's own H atoms has left its bond (N155–H156), which makes another defect. Its energy and levels include that reaction. With the passivant: In HSE06's charge +3 and 0 the defect's rebonding has left Si194 short of a bond, about 3 Å away and 4.0 Å into the amorphous Si₃N₄ from interface 1, the metal face, (0001), of Al₀.₂₅Ga₀.₇₅N under Si₃N₄. In charge 0 an unpaired electron is centred there. A carrier on such an atom counts as staying at the defect, but the place given and the model of the images don't follow it there. With the passivant: In HSE06's charge +3 one of the stack's own H atoms has left its bond (Ga137–H160), which makes another defect. Its energy and levels include that reaction.", "HSE06": 1.34, "HISS": 1.82, "TASK": 0.86, "r²SCAN": 0.72}, {"member": "at a depth of 3.4 Å (N262, which was bonded to three Si)", "note": "Bare: In HSE06 these atoms have left their sites in the clean stack, by up to 1.5 Å: in charge 0 and −1, Si225. The energies and levels of such a charge include that rearrangement. Bare: In charge −1 the atoms ended in different forms in HSE06 and r²SCAN, so part of their difference is one of structure. With the passivant: In HSE06 these atoms have left their sites in the clean stack, by up to 1.5 Å: in charge +1, Si225. The energies and levels of such a charge include that rearrangement. With the passivant: In charge +3 and −1 the atoms ended in different forms in HSE06 and r²SCAN, so part of their difference is one of structure.", "HSE06": 1.46, "HISS": 1.93, "TASK": 1.16, "r²SCAN": 0.91}], "agreement": {"margin": 0.05, "HISS against HSE06": {"on_each_member's_sign": {"agree": 3, "disagree": 0}, "on_each_pair's_order": {"agree": 1, "disagree": 0, "too_close_to_tell": 2}, "mean_difference": 0.433, "mean_absolute_difference_as_percent_of_the_mean_size": 30.2, "mean_absolute_difference_in_changes_between_members_as_percent_of_their_mean_size": 76.5}, "TASK against HSE06": {"on_each_member's_sign": {"agree": 3, "disagree": 0}, "on_each_pair's_order": {"agree": 2, "disagree": 0, "too_close_to_tell": 1}, "mean_difference": -0.447, "mean_absolute_difference_as_percent_of_the_mean_size": 31.1, "mean_absolute_difference_in_changes_between_members_as_percent_of_their_mean_size": 152.9}, "r²SCAN against HSE06": {"on_each_member's_sign": {"agree": 3, "disagree": 0}, "on_each_pair's_order": {"agree": 2, "disagree": 0, "too_close_to_tell": 1}, "mean_difference": -0.587, "mean_absolute_difference_as_percent_of_the_mean_size": 40.8, "mean_absolute_difference_in_changes_between_members_as_percent_of_their_mean_size": 41.2}}}, {"quantity": "the level +2/+1 with the passivant, in eV over the valence edge of Al₀.₂₅Ga₀.₇₅N", "methods_and_checks": ["Plane-wave PAW DFT, with waves that fade out about a cutoff of 510 eV and end at 561, the one k-point (¼, ¼, ¼) and 0.01 eV of Gaussian smearing. The meta-GGA r²SCAN and the screened hybrid HSE06 each relaxed all the atoms, at a fixed lattice. The learned potential PET-MAD proposed the forms. Each defect is in its lowest held charge, and a group such as OH is whole unless a note says otherwise. A layer's band edges are calculated apart, in the same functional on a k-mesh, and lined up by the potential at its inner atoms. They are the bulk material's, and lack a thin layer's confinement, though a monolayer's are those of the lone sheet. A crystal's have r²SCAN's shift from spin–orbit coupling, which nothing else has, and a glass's lie in the tails of its bands. Against 10 measured activation energies of H₂'s reaction with dangling bonds and of the H's loss, with zero-point terms, HSE06 was 0.35 eV off on average (16% of their size). That missed our marks, but beat predicting no change between like cases. The others' mean misses were: HISS 0.36 eV (17%), r²SCAN 0.39 eV (18%). At the Si and Ge of a channel, its barriers counted from H₂ in the gas were on average 0.33 eV too low (21%), and its energies to free an H atom 0.48 eV too high (18%). Some of the measured barriers count from H₂ dissolved in the oxide, which could move that first error by 0.1 eV (6%) either way. Those are all in Si, SiGe, SiC or SiO₂, and no other material's, passivant's or step's energy was checked. r²SCAN's anharmonic X–H stretches were on average 2.6% from 12 measured ones, some of them on free surfaces. That failed our check, as it did no better between like cases than predicting no change. Against 10 measured levels of dangling bonds at Si and SiC under SiO₂, HSE06 was 0.58 eV off on average (28% of the gap). That failed our check, as it did no better between like cases than predicting no change. On Si its +1/0 levels were on average 0.31 eV too low (28%), and its 0/−1 levels 0.13 eV too high (12%). On SiC those of a C adatom over a second-layer C, which may not be the measured centre, were 2.01 eV too high (62%). On the hollow site, which was tried afterwards, its +1/0 level was 0.43 eV too low (13%), and its 0/−1 level 0.92 eV too high (28%). Against 46 measured levels of main-group defects in bulk crystals, placed in the middle of such stacks' channels, HSE06 gave a value for 43, and was 0.13 eV off on average (7% of the gap). That missed our marks, but beat predicting no change between like cases. Against 24 measured levels of transition metals placed likewise, HSE06 was 0.18 eV off on average (13% of the gap). That passed our check. Against 9 measured levels in insulators, which are less surely assigned, HSE06 gave a value for 7, and was 0.54 eV off on average (8% of the insulator's calculated gap), mostly too low. That missed our marks, but beat predicting no change between like cases. Against 36 measured valence offsets at insulators, HSE06 was 0.73 eV off on average (36% of their size), mostly too low. That missed our marks, but beat predicting no change between like cases. HSE06's isotropic hyperfine couplings were a median of 22% from 9 measured ones. That missed our marks, but beat predicting no change between like cases. For Si₃N₄ on the polar faces of Al₀.₂₅Ga₀.₇₅N, the HSE06 barrier for holes from Al₀.₂₅Ga₀.₇₅N into amorphous Si₃N₄, at its (0001) face, is 0.83 eV (19% of the latter layer's calculated gap) under one laboratory's measurement. For Si₃N₄ on the polar faces of Al₀.₂₅Ga₀.₇₅N, the HSE06 barrier for electrons from Al₀.₂₅Ga₀.₇₅N into amorphous Si₃N₄, at its (0001) face, is 0.70 eV (94%) over one laboratory's measurement. At the nitride's K centre (a dangling bond on Si with three N behind it), HSE06 had the neutral's spin on that Si, as measured, at 6 of 6 sites, and the measured negative U at 2 of 6 sites (with no value at 1). The mean of its two levels was 1.22 eV too low (27% of the gap). This is no independent check. "], "members": [{"member": "at a depth of 1.2 Å (N253, which was bonded to two Si and one Ga)", "note": "In HSE06 these two charges are never the lowest together. With the passivant: In HSE06's charge +3 one of the stack's own H atoms has left its bond (N151–H152), which makes another defect. Its energy and levels include that reaction.", "HSE06": 0.94, "HISS": 1.21, "TASK": 0.17, "r²SCAN": 0.35}, {"member": "at a depth of 1.5 Å (N240, which was bonded to two Si and one Ga)", "note": "In HSE06 these two charges are never the lowest together. Bare: In HSE06's charge +1, 0 and −1 one of the stack's own H atoms has left its bond (N155–H156), which makes another defect. Its energy and levels include that reaction. With the passivant: In HSE06's charge +3 and 0 the defect's rebonding has left Si194 short of a bond, about 3 Å away and 4.0 Å into the amorphous Si₃N₄ from interface 1, the metal face, (0001), of Al₀.₂₅Ga₀.₇₅N under Si₃N₄. In charge 0 an unpaired electron is centred there. A carrier on such an atom counts as staying at the defect, but the place given and the model of the images don't follow it there. With the passivant: In HSE06's charge +3 one of the stack's own H atoms has left its bond (Ga137–H160), which makes another defect. Its energy and levels include that reaction.", "HSE06": 0.37, "HISS": 0.72, "TASK": -0.09, "r²SCAN": -0.08}, {"member": "at a depth of 3.4 Å (N262, which was bonded to three Si)", "note": "In HSE06 these two charges are never the lowest together. Bare: In HSE06 these atoms have left their sites in the clean stack, by up to 1.5 Å: in charge 0 and −1, Si225. The energies and levels of such a charge include that rearrangement. Bare: In charge −1 the atoms ended in different forms in HSE06 and r²SCAN, so part of their difference is one of structure. With the passivant: In HSE06 these atoms have left their sites in the clean stack, by up to 1.5 Å: in charge +1, Si225. The energies and levels of such a charge include that rearrangement. With the passivant: In charge +3 and −1 the atoms ended in different forms in HSE06 and r²SCAN, so part of their difference is one of structure.", "HSE06": 0.68, "HISS": 1.02, "TASK": 0.41, "r²SCAN": 0.33}, {"member": "at a depth of 5.0 Å (N267, which was bonded to three Si)", "note": "In HSE06's charge +3 the passivant has left the vacancy's neighbours, and bonds only to N271 and N284. That charge's energies and levels are those of the open vacancy with the passivant beside it. In HSE06's charge +2 the passivant has left the vacancy's neighbours, and bonds only to N284 and N285. That charge's energies and levels are those of the open vacancy with the passivant beside it. In HSE06's charge +1 the passivant has left the vacancy's neighbours, and bonds only to N284 and N285. That charge's energies and levels are those of the open vacancy with the passivant beside it. Bare: In HSE06 these atoms have left their sites in the clean stack, by up to 2.3 Å: in charge +3, +2, +1 and −1, Si213; in charge 0, Si205 and Si213. The energies and levels of such a charge include that rearrangement. Bare: In HSE06's charge +3 the defect's rebonding has left Si227 short of a bond, about 4 Å away and 4.2 Å into the amorphous Si₃N₄ from interface 2, the N face, (000-1), of Al₀.₂₅Ga₀.₇₅N under Si₃N₄. A carrier on such an atom counts as staying at the defect, but the place given and the model of the images don't follow it there. With the passivant: In HSE06 these atoms have left their sites in the clean stack, by up to 1.9 Å: in charge +3, Si213; in charge +2 and +1, Si205 and Si213; in charge 0 and −1, Si205, Si213, Si224 and Si234. The energies and levels of such a charge include that rearrangement. With the passivant: In HSE06's charge 0 and −1 the defect's rebonding has left Si224 short of a bond, about 4 Å away and 2.6 Å into the amorphous Si₃N₄ from interface 2, the N face, (000-1), of Al₀.₂₅Ga₀.₇₅N under Si₃N₄. In charge 0 an unpaired electron is centred there. A carrier on such an atom counts as staying at the defect, but the place given and the model of the images don't follow it there. ", "HSE06": 2.01, "HISS": 2.47, "TASK": 1.75, "r²SCAN": 1.57}], "agreement": {"margin": 0.05, "HISS against HSE06": {"on_each_member's_sign": {"agree": 4, "disagree": 0}, "on_each_pair's_order": {"agree": 6, "disagree": 0}, "mean_difference": 0.355, "mean_absolute_difference_as_percent_of_the_mean_size": 35.5, "mean_absolute_difference_in_changes_between_members_as_percent_of_their_mean_size": 11.2}, "TASK against HSE06": {"on_each_member's_sign": {"agree": 3, "disagree": 1}, "on_each_pair's_order": {"agree": 5, "disagree": 1}, "mean_difference": -0.44, "mean_absolute_difference_as_percent_of_the_mean_size": 44.0, "mean_absolute_difference_in_changes_between_members_as_percent_of_their_mean_size": 33.2}, "r²SCAN against HSE06": {"on_each_member's_sign": {"agree": 3, "disagree": 1}, "on_each_pair's_order": {"agree": 5, "disagree": 0, "too_close_to_tell": 1}, "mean_difference": -0.457, "mean_absolute_difference_as_percent_of_the_mean_size": 45.7, "mean_absolute_difference_in_changes_between_members_as_percent_of_their_mean_size": 14.1}}}, {"quantity": "the level +1/0 with the passivant, in eV over the valence edge of Al₀.₂₅Ga₀.₇₅N", "methods_and_checks": ["Plane-wave PAW DFT, with waves that fade out about a cutoff of 510 eV and end at 561, the one k-point (¼, ¼, ¼) and 0.01 eV of Gaussian smearing. The meta-GGA r²SCAN and the screened hybrid HSE06 each relaxed all the atoms, at a fixed lattice. The learned potential PET-MAD proposed the forms. Each defect is in its lowest held charge, and a group such as OH is whole unless a note says otherwise. A layer's band edges are calculated apart, in the same functional on a k-mesh, and lined up by the potential at its inner atoms. They are the bulk material's, and lack a thin layer's confinement, though a monolayer's are those of the lone sheet. A crystal's have r²SCAN's shift from spin–orbit coupling, which nothing else has, and a glass's lie in the tails of its bands. Against 10 measured activation energies of H₂'s reaction with dangling bonds and of the H's loss, with zero-point terms, HSE06 was 0.35 eV off on average (16% of their size). That missed our marks, but beat predicting no change between like cases. The others' mean misses were: HISS 0.36 eV (17%), r²SCAN 0.39 eV (18%). At the Si and Ge of a channel, its barriers counted from H₂ in the gas were on average 0.33 eV too low (21%), and its energies to free an H atom 0.48 eV too high (18%). Some of the measured barriers count from H₂ dissolved in the oxide, which could move that first error by 0.1 eV (6%) either way. Those are all in Si, SiGe, SiC or SiO₂, and no other material's, passivant's or step's energy was checked. r²SCAN's anharmonic X–H stretches were on average 2.6% from 12 measured ones, some of them on free surfaces. That failed our check, as it did no better between like cases than predicting no change. Against 10 measured levels of dangling bonds at Si and SiC under SiO₂, HSE06 was 0.58 eV off on average (28% of the gap). That failed our check, as it did no better between like cases than predicting no change. On Si its +1/0 levels were on average 0.31 eV too low (28%), and its 0/−1 levels 0.13 eV too high (12%). On SiC those of a C adatom over a second-layer C, which may not be the measured centre, were 2.01 eV too high (62%). On the hollow site, which was tried afterwards, its +1/0 level was 0.43 eV too low (13%), and its 0/−1 level 0.92 eV too high (28%). Against 46 measured levels of main-group defects in bulk crystals, placed in the middle of such stacks' channels, HSE06 gave a value for 43, and was 0.13 eV off on average (7% of the gap). That missed our marks, but beat predicting no change between like cases. Against 24 measured levels of transition metals placed likewise, HSE06 was 0.18 eV off on average (13% of the gap). That passed our check. Against 9 measured levels in insulators, which are less surely assigned, HSE06 gave a value for 7, and was 0.54 eV off on average (8% of the insulator's calculated gap), mostly too low. That missed our marks, but beat predicting no change between like cases. Against 36 measured valence offsets at insulators, HSE06 was 0.73 eV off on average (36% of their size), mostly too low. That missed our marks, but beat predicting no change between like cases. HSE06's isotropic hyperfine couplings were a median of 22% from 9 measured ones. That missed our marks, but beat predicting no change between like cases. For Si₃N₄ on the polar faces of Al₀.₂₅Ga₀.₇₅N, the HSE06 barrier for holes from Al₀.₂₅Ga₀.₇₅N into amorphous Si₃N₄, at its (0001) face, is 0.83 eV (19% of the latter layer's calculated gap) under one laboratory's measurement. For Si₃N₄ on the polar faces of Al₀.₂₅Ga₀.₇₅N, the HSE06 barrier for electrons from Al₀.₂₅Ga₀.₇₅N into amorphous Si₃N₄, at its (0001) face, is 0.70 eV (94%) over one laboratory's measurement. At the nitride's K centre (a dangling bond on Si with three N behind it), HSE06 had the neutral's spin on that Si, as measured, at 6 of 6 sites, and the measured negative U at 2 of 6 sites (with no value at 1). The mean of its two levels was 1.22 eV too low (27% of the gap). This is no independent check. "], "members": [{"member": "at a depth of 1.2 Å (N253, which was bonded to two Si and one Ga)", "note": "In HSE06 these two charges are never the lowest together. With the passivant: In HSE06's charge +3 one of the stack's own H atoms has left its bond (N151–H152), which makes another defect. Its energy and levels include that reaction.", "HSE06": 3.97, "HISS": 4.52, "TASK": 3.73, "r²SCAN": 3.35}, {"member": "at a depth of 1.5 Å (N240, which was bonded to two Si and one Ga)", "note": "In HSE06 these two charges are never the lowest together. Bare: In HSE06's charge +1, 0 and −1 one of the stack's own H atoms has left its bond (N155–H156), which makes another defect. Its energy and levels include that reaction. With the passivant: In HSE06's charge +3 and 0 the defect's rebonding has left Si194 short of a bond, about 3 Å away and 4.0 Å into the amorphous Si₃N₄ from interface 1, the metal face, (0001), of Al₀.₂₅Ga₀.₇₅N under Si₃N₄. In charge 0 an unpaired electron is centred there. A carrier on such an atom counts as staying at the defect, but the place given and the model of the images don't follow it there. With the passivant: In HSE06's charge +3 one of the stack's own H atoms has left its bond (Ga137–H160), which makes another defect. Its energy and levels include that reaction.", "HSE06": 3.36, "HISS": 3.76, "TASK": 3.04, "r²SCAN": 2.74}, {"member": "at a depth of 3.4 Å (N262, which was bonded to three Si)", "note": "In HSE06 these two charges are never the lowest together. Bare: In HSE06 these atoms have left their sites in the clean stack, by up to 1.5 Å: in charge 0 and −1, Si225. The energies and levels of such a charge include that rearrangement. Bare: In charge −1 the atoms ended in different forms in HSE06 and r²SCAN, so part of their difference is one of structure. With the passivant: In HSE06 these atoms have left their sites in the clean stack, by up to 1.5 Å: in charge +1, Si225. The energies and levels of such a charge include that rearrangement. With the passivant: In charge +3 and −1 the atoms ended in different forms in HSE06 and r²SCAN, so part of their difference is one of structure.", "HSE06": 3.22, "HISS": 3.58, "TASK": 2.58, "r²SCAN": 2.47}, {"member": "at a depth of 5.0 Å (N267, which was bonded to three Si)", "note": "In HSE06 these two charges are never the lowest together. In HSE06's charge +3 the passivant has left the vacancy's neighbours, and bonds only to N271 and N284. That charge's energies and levels are those of the open vacancy with the passivant beside it. In HSE06's charge +2 the passivant has left the vacancy's neighbours, and bonds only to N284 and N285. That charge's energies and levels are those of the open vacancy with the passivant beside it. In HSE06's charge +1 the passivant has left the vacancy's neighbours, and bonds only to N284 and N285. That charge's energies and levels are those of the open vacancy with the passivant beside it. Bare: In HSE06 these atoms have left their sites in the clean stack, by up to 2.3 Å: in charge +3, +2, +1 and −1, Si213; in charge 0, Si205 and Si213. The energies and levels of such a charge include that rearrangement. Bare: In HSE06's charge +3 the defect's rebonding has left Si227 short of a bond, about 4 Å away and 4.2 Å into the amorphous Si₃N₄ from interface 2, the N face, (000-1), of Al₀.₂₅Ga₀.₇₅N under Si₃N₄. A carrier on such an atom counts as staying at the defect, but the place given and the model of the images don't follow it there. With the passivant: In HSE06 these atoms have left their sites in the clean stack, by up to 1.9 Å: in charge +3, Si213; in charge +2 and +1, Si205 and Si213; in charge 0 and −1, Si205, Si213, Si224 and Si234. The energies and levels of such a charge include that rearrangement. With the passivant: In HSE06's charge 0 and −1 the defect's rebonding has left Si224 short of a bond, about 4 Å away and 2.6 Å into the amorphous Si₃N₄ from interface 2, the N face, (000-1), of Al₀.₂₅Ga₀.₇₅N under Si₃N₄. In charge 0 an unpaired electron is centred there. A carrier on such an atom counts as staying at the defect, but the place given and the model of the images don't follow it there. "}]}, {"quantity": "the level +1/−1 with the passivant, in eV over the valence edge of Al₀.₂₅Ga₀.₇₅N", "methods_and_checks": ["Plane-wave PAW DFT, with waves that fade out about a cutoff of 510 eV and end at 561, the one k-point (¼, ¼, ¼) and 0.01 eV of Gaussian smearing. The meta-GGA r²SCAN and the screened hybrid HSE06 each relaxed all the atoms, at a fixed lattice. The learned potential PET-MAD proposed the forms. Each defect is in its lowest held charge, and a group such as OH is whole unless a note says otherwise. A layer's band edges are calculated apart, in the same functional on a k-mesh, and lined up by the potential at its inner atoms. They are the bulk material's, and lack a thin layer's confinement, though a monolayer's are those of the lone sheet. A crystal's have r²SCAN's shift from spin–orbit coupling, which nothing else has, and a glass's lie in the tails of its bands. Against 10 measured activation energies of H₂'s reaction with dangling bonds and of the H's loss, with zero-point terms, HSE06 was 0.35 eV off on average (16% of their size). That missed our marks, but beat predicting no change between like cases. The others' mean misses were: HISS 0.36 eV (17%), r²SCAN 0.39 eV (18%). At the Si and Ge of a channel, its barriers counted from H₂ in the gas were on average 0.33 eV too low (21%), and its energies to free an H atom 0.48 eV too high (18%). Some of the measured barriers count from H₂ dissolved in the oxide, which could move that first error by 0.1 eV (6%) either way. Those are all in Si, SiGe, SiC or SiO₂, and no other material's, passivant's or step's energy was checked. r²SCAN's anharmonic X–H stretches were on average 2.6% from 12 measured ones, some of them on free surfaces. That failed our check, as it did no better between like cases than predicting no change. Against 10 measured levels of dangling bonds at Si and SiC under SiO₂, HSE06 was 0.58 eV off on average (28% of the gap). That failed our check, as it did no better between like cases than predicting no change. On Si its +1/0 levels were on average 0.31 eV too low (28%), and its 0/−1 levels 0.13 eV too high (12%). On SiC those of a C adatom over a second-layer C, which may not be the measured centre, were 2.01 eV too high (62%). On the hollow site, which was tried afterwards, its +1/0 level was 0.43 eV too low (13%), and its 0/−1 level 0.92 eV too high (28%). Against 46 measured levels of main-group defects in bulk crystals, placed in the middle of such stacks' channels, HSE06 gave a value for 43, and was 0.13 eV off on average (7% of the gap). That missed our marks, but beat predicting no change between like cases. Against 24 measured levels of transition metals placed likewise, HSE06 was 0.18 eV off on average (13% of the gap). That passed our check. Against 9 measured levels in insulators, which are less surely assigned, HSE06 gave a value for 7, and was 0.54 eV off on average (8% of the insulator's calculated gap), mostly too low. That missed our marks, but beat predicting no change between like cases. Against 36 measured valence offsets at insulators, HSE06 was 0.73 eV off on average (36% of their size), mostly too low. That missed our marks, but beat predicting no change between like cases. HSE06's isotropic hyperfine couplings were a median of 22% from 9 measured ones. That missed our marks, but beat predicting no change between like cases. For Si₃N₄ on the polar faces of Al₀.₂₅Ga₀.₇₅N, the HSE06 barrier for holes from Al₀.₂₅Ga₀.₇₅N into amorphous Si₃N₄, at its (0001) face, is 0.83 eV (19% of the latter layer's calculated gap) under one laboratory's measurement. For Si₃N₄ on the polar faces of Al₀.₂₅Ga₀.₇₅N, the HSE06 barrier for electrons from Al₀.₂₅Ga₀.₇₅N into amorphous Si₃N₄, at its (0001) face, is 0.70 eV (94%) over one laboratory's measurement. At the nitride's K centre (a dangling bond on Si with three N behind it), HSE06 had the neutral's spin on that Si, as measured, at 6 of 6 sites, and the measured negative U at 2 of 6 sites (with no value at 1). The mean of its two levels was 1.22 eV too low (27% of the gap). This is no independent check. "], "members": [{"member": "at a depth of 1.2 Å (N253, which was bonded to two Si and one Ga)", "note": "With the passivant: In HSE06's charge +3 one of the stack's own H atoms has left its bond (N151–H152), which makes another defect. Its energy and levels include that reaction.", "HSE06": 3.5, "HISS": 4.06, "TASK": 3.14, "r²SCAN": 2.89}, {"member": "at a depth of 1.5 Å (N240, which was bonded to two Si and one Ga)", "note": "Bare: In HSE06's charge +1, 0 and −1 one of the stack's own H atoms has left its bond (N155–H156), which makes another defect. Its energy and levels include that reaction. With the passivant: In HSE06's charge +3 and 0 the defect's rebonding has left Si194 short of a bond, about 3 Å away and 4.0 Å into the amorphous Si₃N₄ from interface 1, the metal face, (0001), of Al₀.₂₅Ga₀.₇₅N under Si₃N₄. In charge 0 an unpaired electron is centred there. A carrier on such an atom counts as staying at the defect, but the place given and the model of the images don't follow it there. With the passivant: In HSE06's charge +3 one of the stack's own H atoms has left its bond (Ga137–H160), which makes another defect. Its energy and levels include that reaction.", "HSE06": 2.92, "HISS": 3.31, "TASK": 2.5, "r²SCAN": 2.33}, {"member": "at a depth of 3.4 Å (N262, which was bonded to three Si)", "note": "Bare: In HSE06 these atoms have left their sites in the clean stack, by up to 1.5 Å: in charge 0 and −1, Si225. The energies and levels of such a charge include that rearrangement. Bare: In charge −1 the atoms ended in different forms in HSE06 and r²SCAN, so part of their difference is one of structure. With the passivant: In HSE06 these atoms have left their sites in the clean stack, by up to 1.5 Å: in charge +1, Si225. The energies and levels of such a charge include that rearrangement. With the passivant: In charge +3 and −1 the atoms ended in different forms in HSE06 and r²SCAN, so part of their difference is one of structure.", "HSE06": 3.13, "TASK": 2.7, "r²SCAN": 2.51}, {"member": "at a depth of 5.0 Å (N267, which was bonded to three Si)", "note": "In HSE06's charge +3 the passivant has left the vacancy's neighbours, and bonds only to N271 and N284. That charge's energies and levels are those of the open vacancy with the passivant beside it. In HSE06's charge +2 the passivant has left the vacancy's neighbours, and bonds only to N284 and N285. That charge's energies and levels are those of the open vacancy with the passivant beside it. In HSE06's charge +1 the passivant has left the vacancy's neighbours, and bonds only to N284 and N285. That charge's energies and levels are those of the open vacancy with the passivant beside it. Bare: In HSE06 these atoms have left their sites in the clean stack, by up to 2.3 Å: in charge +3, +2, +1 and −1, Si213; in charge 0, Si205 and Si213. The energies and levels of such a charge include that rearrangement. Bare: In HSE06's charge +3 the defect's rebonding has left Si227 short of a bond, about 4 Å away and 4.2 Å into the amorphous Si₃N₄ from interface 2, the N face, (000-1), of Al₀.₂₅Ga₀.₇₅N under Si₃N₄. A carrier on such an atom counts as staying at the defect, but the place given and the model of the images don't follow it there. With the passivant: In HSE06 these atoms have left their sites in the clean stack, by up to 1.9 Å: in charge +3, Si213; in charge +2 and +1, Si205 and Si213; in charge 0 and −1, Si205, Si213, Si224 and Si234. The energies and levels of such a charge include that rearrangement. With the passivant: In HSE06's charge 0 and −1 the defect's rebonding has left Si224 short of a bond, about 4 Å away and 2.6 Å into the amorphous Si₃N₄ from interface 2, the N face, (000-1), of Al₀.₂₅Ga₀.₇₅N under Si₃N₄. In charge 0 an unpaired electron is centred there. A carrier on such an atom counts as staying at the defect, but the place given and the model of the images don't follow it there. "}]}, {"quantity": "the level 0/−1 with the passivant, in eV over the valence edge of Al₀.₂₅Ga₀.₇₅N", "methods_and_checks": ["Plane-wave PAW DFT, with waves that fade out about a cutoff of 510 eV and end at 561, the one k-point (¼, ¼, ¼) and 0.01 eV of Gaussian smearing. The meta-GGA r²SCAN and the screened hybrid HSE06 each relaxed all the atoms, at a fixed lattice. The learned potential PET-MAD proposed the forms. Each defect is in its lowest held charge, and a group such as OH is whole unless a note says otherwise. A layer's band edges are calculated apart, in the same functional on a k-mesh, and lined up by the potential at its inner atoms. They are the bulk material's, and lack a thin layer's confinement, though a monolayer's are those of the lone sheet. A crystal's have r²SCAN's shift from spin–orbit coupling, which nothing else has, and a glass's lie in the tails of its bands. Against 10 measured activation energies of H₂'s reaction with dangling bonds and of the H's loss, with zero-point terms, HSE06 was 0.35 eV off on average (16% of their size). That missed our marks, but beat predicting no change between like cases. The others' mean misses were: HISS 0.36 eV (17%), r²SCAN 0.39 eV (18%). At the Si and Ge of a channel, its barriers counted from H₂ in the gas were on average 0.33 eV too low (21%), and its energies to free an H atom 0.48 eV too high (18%). Some of the measured barriers count from H₂ dissolved in the oxide, which could move that first error by 0.1 eV (6%) either way. Those are all in Si, SiGe, SiC or SiO₂, and no other material's, passivant's or step's energy was checked. r²SCAN's anharmonic X–H stretches were on average 2.6% from 12 measured ones, some of them on free surfaces. That failed our check, as it did no better between like cases than predicting no change. Against 10 measured levels of dangling bonds at Si and SiC under SiO₂, HSE06 was 0.58 eV off on average (28% of the gap). That failed our check, as it did no better between like cases than predicting no change. On Si its +1/0 levels were on average 0.31 eV too low (28%), and its 0/−1 levels 0.13 eV too high (12%). On SiC those of a C adatom over a second-layer C, which may not be the measured centre, were 2.01 eV too high (62%). On the hollow site, which was tried afterwards, its +1/0 level was 0.43 eV too low (13%), and its 0/−1 level 0.92 eV too high (28%). Against 46 measured levels of main-group defects in bulk crystals, placed in the middle of such stacks' channels, HSE06 gave a value for 43, and was 0.13 eV off on average (7% of the gap). That missed our marks, but beat predicting no change between like cases. Against 24 measured levels of transition metals placed likewise, HSE06 was 0.18 eV off on average (13% of the gap). That passed our check. Against 9 measured levels in insulators, which are less surely assigned, HSE06 gave a value for 7, and was 0.54 eV off on average (8% of the insulator's calculated gap), mostly too low. That missed our marks, but beat predicting no change between like cases. Against 36 measured valence offsets at insulators, HSE06 was 0.73 eV off on average (36% of their size), mostly too low. That missed our marks, but beat predicting no change between like cases. HSE06's isotropic hyperfine couplings were a median of 22% from 9 measured ones. That missed our marks, but beat predicting no change between like cases. For Si₃N₄ on the polar faces of Al₀.₂₅Ga₀.₇₅N, the HSE06 barrier for holes from Al₀.₂₅Ga₀.₇₅N into amorphous Si₃N₄, at its (0001) face, is 0.83 eV (19% of the latter layer's calculated gap) under one laboratory's measurement. For Si₃N₄ on the polar faces of Al₀.₂₅Ga₀.₇₅N, the HSE06 barrier for electrons from Al₀.₂₅Ga₀.₇₅N into amorphous Si₃N₄, at its (0001) face, is 0.70 eV (94%) over one laboratory's measurement. At the nitride's K centre (a dangling bond on Si with three N behind it), HSE06 had the neutral's spin on that Si, as measured, at 6 of 6 sites, and the measured negative U at 2 of 6 sites (with no value at 1). The mean of its two levels was 1.22 eV too low (27% of the gap). This is no independent check. "], "members": [{"member": "at a depth of 1.2 Å (N253, which was bonded to two Si and one Ga)", "note": "In HSE06 these two charges are never the lowest together. With the passivant: In HSE06's charge +3 one of the stack's own H atoms has left its bond (N151–H152), which makes another defect. Its energy and levels include that reaction.", "HSE06": 3.03, "HISS": 3.59, "TASK": 2.54, "r²SCAN": 2.43}, {"member": "at a depth of 1.5 Å (N240, which was bonded to two Si and one Ga)", "note": "In HSE06 these two charges are never the lowest together. Bare: In HSE06's charge +1, 0 and −1 one of the stack's own H atoms has left its bond (N155–H156), which makes another defect. Its energy and levels include that reaction. With the passivant: In HSE06's charge +3 and 0 the defect's rebonding has left Si194 short of a bond, about 3 Å away and 4.0 Å into the amorphous Si₃N₄ from interface 1, the metal face, (0001), of Al₀.₂₅Ga₀.₇₅N under Si₃N₄. In charge 0 an unpaired electron is centred there. A carrier on such an atom counts as staying at the defect, but the place given and the model of the images don't follow it there. With the passivant: In HSE06's charge +3 one of the stack's own H atoms has left its bond (Ga137–H160), which makes another defect. Its energy and levels include that reaction.", "HSE06": 2.48, "HISS": 2.85, "TASK": 1.96, "r²SCAN": 1.91}, {"member": "at a depth of 3.4 Å (N262, which was bonded to three Si)", "note": "In HSE06 these two charges are never the lowest together. Bare: In HSE06 these atoms have left their sites in the clean stack, by up to 1.5 Å: in charge 0 and −1, Si225. The energies and levels of such a charge include that rearrangement. Bare: In charge −1 the atoms ended in different forms in HSE06 and r²SCAN, so part of their difference is one of structure. With the passivant: In HSE06 these atoms have left their sites in the clean stack, by up to 1.5 Å: in charge +1, Si225. The energies and levels of such a charge include that rearrangement. With the passivant: In charge +3 and −1 the atoms ended in different forms in HSE06 and r²SCAN, so part of their difference is one of structure.", "HSE06": 3.04, "HISS": 3.44, "TASK": 2.83, "r²SCAN": 2.56}, {"member": "at a depth of 5.0 Å (N267, which was bonded to three Si)", "note": "In HSE06 these two charges are never the lowest together. In HSE06's charge +3 the passivant has left the vacancy's neighbours, and bonds only to N271 and N284. That charge's energies and levels are those of the open vacancy with the passivant beside it. In HSE06's charge +2 the passivant has left the vacancy's neighbours, and bonds only to N284 and N285. That charge's energies and levels are those of the open vacancy with the passivant beside it. In HSE06's charge +1 the passivant has left the vacancy's neighbours, and bonds only to N284 and N285. That charge's energies and levels are those of the open vacancy with the passivant beside it. Bare: In HSE06 these atoms have left their sites in the clean stack, by up to 2.3 Å: in charge +3, +2, +1 and −1, Si213; in charge 0, Si205 and Si213. The energies and levels of such a charge include that rearrangement. Bare: In HSE06's charge +3 the defect's rebonding has left Si227 short of a bond, about 4 Å away and 4.2 Å into the amorphous Si₃N₄ from interface 2, the N face, (000-1), of Al₀.₂₅Ga₀.₇₅N under Si₃N₄. A carrier on such an atom counts as staying at the defect, but the place given and the model of the images don't follow it there. With the passivant: In HSE06 these atoms have left their sites in the clean stack, by up to 1.9 Å: in charge +3, Si213; in charge +2 and +1, Si205 and Si213; in charge 0 and −1, Si205, Si213, Si224 and Si234. The energies and levels of such a charge include that rearrangement. With the passivant: In HSE06's charge 0 and −1 the defect's rebonding has left Si224 short of a bond, about 4 Å away and 2.6 Å into the amorphous Si₃N₄ from interface 2, the N face, (000-1), of Al₀.₂₅Ga₀.₇₅N under Si₃N₄. In charge 0 an unpaired electron is centred there. A carrier on such an atom counts as staying at the defect, but the place given and the model of the images don't follow it there. ", "HSE06": 3.75, "HISS": 4.29, "TASK": 3.63, "r²SCAN": 3.25}], "agreement": {"margin": 0.05, "HISS against HSE06": {"on_each_member's_sign": {"agree": 4, "disagree": 0}, "on_each_pair's_order": {"agree": 5, "disagree": 0, "too_close_to_tell": 1}, "mean_difference": 0.468, "mean_absolute_difference_as_percent_of_the_mean_size": 15.2, "mean_absolute_difference_in_changes_between_members_as_percent_of_their_mean_size": 18.6}, "TASK against HSE06": {"on_each_member's_sign": {"agree": 4, "disagree": 0}, "on_each_pair's_order": {"agree": 5, "disagree": 0, "too_close_to_tell": 1}, "mean_difference": -0.335, "mean_absolute_difference_as_percent_of_the_mean_size": 10.9, "mean_absolute_difference_in_changes_between_members_as_percent_of_their_mean_size": 38.7}, "r²SCAN against HSE06": {"on_each_member's_sign": {"agree": 4, "disagree": 0}, "on_each_pair's_order": {"agree": 5, "disagree": 0, "too_close_to_tell": 1}, "mean_difference": -0.537, "mean_absolute_difference_as_percent_of_the_mean_size": 17.5, "mean_absolute_difference_in_changes_between_members_as_percent_of_their_mean_size": 11.3}}}]}